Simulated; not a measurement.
{"material": "amorphous SiO₂/largely crystalline HfO₂ with an oxide layer of 50% In and 50% Li", "family": "dipole layers between amorphous silica and largely crystalline hafnia", "design": {"dopant": "Li", "codopant": "In", "share": 50}, "added_cations_1e14_per_cm2": {"In": 3.63, "Li": 3.63}, "method": "Learned potentials made this structure. NEP89 quenched the two films, and PET-MAD relaxed them, and then, with every mass set to 25 u, melted the middle of the stack at 5000 K, held it at 3200 K for 4.5 ps, cooled it to 1400 K in 9 ps and then to 100 K, and relaxed it. r²SCAN at 500 eV (PAW, Γ point, dipole correction) then relaxed it for up to 12 steps, towards 0.12 eV/Å. Atoms tagged 0 stayed where the potentials put them, and those tagged 2 moved as one body. The undoped stacks' and crystalline oxides' values were calculated beforehand in the DFT code, with the same PAW files. A threshold shift is the vacuum step of a blank, which is the same stack with a layer of HfO₂, less this stack's.", "check_against_measurements": "This method missed its check: for six elements, differences between mean shifts were 0.32 V off, where 0.25 was allowed and predicting no change gives 0.44. That supports a large change's direction, and not its size. The other quantities are unchecked. No measured shift was compared for In. No measured shift was compared for Li.", "limits": "There is no silicon channel, gate metal or fixed charge, and the layer was put at the interface by hand. The potentials have no explicit long-range electrostatics. PET-MAD's energies favour large dipoles more than r²SCAN's do, so it probably exaggerates differences between layers. The slab's free faces can set its gap. The melt's height is fixed by an assumed volume for each oxide, which the added thickness mostly repeats.", "note": "This is one small glass. Its step scatters from glass to glass by 0.6 to 1.2 V, depending on the layer, so only the mean of many is a prediction. A state's shares are as the DFT code divides it among the atoms, and another division would give other shares.", "zero_of_the_shifts": "The blank only adds HfO₂ to HfO₂, which should shift nothing, yet its vacuum step lies 0.26 ± 0.05 V from that of the stack with no layer, for an unknown cause. So the zero of these shifts is unsure by about that much, and those from the blank were mostly more negative than the measured ones.", "threshold_shift_of_all_cells_V": {"mean": -0.662, "standard_error": 0.074, "cells": 127, "mean_from_the_stack_with_no_layer": -0.394}, "r2SCAN": {"vacuum_step_hafnia_less_silica_eV": -0.919, "slab_gap_eV": 3.101, "highest_filled_state_shares": {"O": 0.95, "Si": 0.01, "Hf": 0.02, "Li": 0.01, "In": 0.01}, "lowest_empty_state_shares": {"O": 0.52, "Si": 0.07, "Hf": 0.02, "Li": 0.02, "In": 0.37}, "threshold_shift_V": -0.64, "largest_force_left_eV_per_angstrom": 0.088, "dopants": {"In": {"effective_coordination_number": 4.29, "oxygen_bond_angstrom": 2.103, "share_of_its_oxygens_on_Si": 0.78, "share_of_its_oxygens_on_Hf": 0.56}, "Li": {"effective_coordination_number": 3.38, "oxygen_bond_angstrom": 1.952, "share_of_its_oxygens_on_Si": 0.38, "share_of_its_oxygens_on_Hf": 0.69}}, "Si_O_Si_bridges": 40, "oxygens_on_one_Si": 16, "O_O_bonds": 0}, "structure_from_the_learned_potentials": {"cell_angstrom": [10.5, 10.5, 28.0], "elements": "O O Si O O O O Si Si O O Si O O O Si O O Si Si Si O O Si O O O Si O O Si Si O O O O O Si Si O O O Si Si O O Si O O Si O O O O O O O O O Si O Si Si O O O O Si Si O O Si O Hf O Hf O Hf Hf O O Hf Hf O O O O Hf O O O O O O O Hf O Hf O Hf O Hf O O Hf O O Hf O O O Hf O Hf O O O O O Hf O O O Hf O O O O Hf Hf O Hf Hf Hf O O O Hf O O O O O Hf O Li O Li O O In In O In O O O In Li Li", "tags": "0111010001010011100100100000110011000100101011101110101000011010111101111122111211212222112221121111121221112222222211111211121212211212222112221111111111111111", "positions_angstrom": [[2.293, 9.936, 7.043], [7.871, 0.427, 9.68], [3.587, 6.42, 11.266], [2.933, 5.01, 10.776], [10.026, 10.475, 7.249], [9.21, 6.317, 12.397], [7.614, 9.796, 5.94], [3.198, 8.731, 6.449], [0.568, 2.601, 8.516], [5.219, 2.731, 11.921], [9.346, 1.275, 5.152], [4.238, 1.671, 11.079], [1.461, 1.271, 8.524], [9.196, 4.045, 5.283], [7.156, 4.65, 12.32], [6.157, 5.919, 9.625], [8.347, 9.208, 13.302], [6.15, 9.936, 8.095], [1.002, 10.329, 7.943], [6.537, 3.517, 11.339], [3.392, 6.002, 7.325], [3.493, 7.612, 7.602], [6.691, 7.093, 12.879], [0.441, 7.893, 5.649], [5.853, 1.203, 6.134], [0.282, 7.858, 7.29], [1.754, 5.787, 7.392], [6.083, 5.442, 6.591], [7.489, 6.494, 10.371], [5.235, 0.509, 10.465], [0.398, 6.431, 8.101], [9.341, 2.633, 6.072], [6.115, 4.327, 9.991], [3.622, 2.591, 9.885], [2.081, 8.043, 5.377], [0.166, 2.857, 6.974], [4.703, 9.292, 5.967], [3.006, 4.024, 9.51], [6.062, 10.117, 6.479], [10.09, 9.16, 5.068], [0.514, 6.296, 14.656], [6.029, 2.026, 8.594], [6.782, 6.929, 14.532], [9.2, 10.286, 5.843], [1.047, 9.432, 9.374], [1.449, 3.797, 9.108], [9.84, 2.101, 14.256], [9.614, 5.577, 7.505], [9.802, 3.303, 13.146], [1.412, 6.257, 16.011], [9.703, 2.474, 9.366], [6.267, 6.156, 8.034], [6.218, 8.282, 15.183], [4.55, 5.86, 6.124], [3.065, 0.98, 11.928], [10.116, 6.56, 5.137], [7.469, 5.895, 5.818], [5.995, 3.833, 6.595], [8.076, 2.392, 7.052], [6.309, 0.56, 9.249], [2.621, 7.672, 10.839], [9.087, 5.544, 5.928], [8.825, 1.57, 10.355], [3.85, 4.76, 8.295], [9.756, 0.824, 11.412], [3.816, 6.288, 12.843], [4.908, 6.656, 10.335], [1.138, 8.171, 10.419], [6.465, 2.39, 7.077], [7.713, 2.447, 11.134], [0.444, 6.863, 9.663], [7.65, 6.189, 11.953], [6.593, 7.088, 18.635], [8.108, 0.408, 18.766], [4.698, 0.602, 20.923], [8.19, 1.864, 22.502], [3.121, 10.018, 15.336], [3.029, 9.224, 17.213], [2.991, 3.99, 17.295], [6.436, 3.015, 22.931], [5.57, 0.3, 14.19], [4.533, 1.248, 15.503], [9.936, 4.45, 21.4], [9.637, 1.832, 18.549], [4.697, 5.852, 20.917], [9.943, 0.574, 22.876], [1.186, 0.607, 20.918], [4.692, 7.112, 22.499], [0.663, 1.153, 13.997], [9.463, 7.162, 17.997], [9.945, 8.265, 22.929], [8.193, 8.58, 21.116], [4.694, 8.579, 21.11], [6.423, 9.948, 19.336], [9.891, 4.658, 19.298], [4.69, 1.864, 22.502], [3.615, 3.12, 15.246], [4.852, 6.189, 18.82], [6.244, 2.171, 16.002], [6.323, 3.482, 17.443], [8.349, 9.99, 16.967], [1.187, 1.865, 22.501], [10.313, 9.003, 15.182], [1.187, 3.331, 21.109], [1.189, 7.115, 22.496], [2.937, 10.378, 19.089], [8.166, 4.421, 17.298], [10.069, 3.557, 17.592], [6.446, 0.574, 22.874], [4.69, 3.326, 21.107], [2.939, 5.822, 22.861], [9.942, 9.702, 21.402], [8.185, 5.858, 20.919], [2.938, 4.445, 21.397], [8.187, 3.33, 21.111], [1.181, 5.855, 20.916], [4.877, 4.893, 17.248], [3.016, 4.842, 19.135], [4.255, 2.449, 17.861], [10.061, 8.809, 17.153], [3.803, 7.688, 18.138], [2.94, 8.262, 22.927], [1.495, 2.608, 17.909], [4.926, 0.83, 18.864], [1.133, 10.213, 17.238], [6.44, 5.822, 22.875], [8.498, 1.232, 14.256], [6.44, 8.264, 22.932], [9.794, 8.027, 13.555], [6.445, 9.697, 21.405], [8.198, 0.607, 20.92], [1.002, 0.886, 18.837], [8.144, 5.916, 18.804], [6.438, 4.449, 21.401], [6.434, 4.588, 19.322], [9.937, 3.016, 22.929], [2.94, 0.573, 22.869], [8.191, 7.112, 22.503], [2.939, 3.014, 22.927], [4.778, 10.39, 17.135], [9.953, 9.865, 19.197], [1.192, 8.582, 21.105], [9.936, 5.823, 22.871], [2.943, 9.698, 21.402], [0.531, 8.74, 11.872], [1.072, 5.8, 19.042], [9.969, 3.015, 15.64], [4.662, 9.141, 14.3], [6.076, 5.532, 14.927], [1.45, 7.688, 16.792], [9.423, 4.959, 14.185], [7.38, 10.118, 15.023], [8.414, 6.722, 14.838], [4.221, 4.944, 14.352], [6.726, 1.9, 18.687], [2.905, 5.684, 15.795], [0.954, 5.059, 17.07], [1.121, 0.464, 12.108], [8.278, 0.395, 12.589], [1.24, 10.389, 15.225]]}, "structure_after_r2SCAN": {"cell_angstrom": [10.5, 10.5, 28.0], "elements": "O O Si O O O O Si Si O O Si O O O Si O O Si Si Si O O Si O O O Si O O Si Si O O O O O Si Si O O O Si Si O O Si O O Si O O O O O O O O O Si O Si Si O O O O Si Si O O Si O Hf O Hf O Hf Hf O O Hf Hf O O O O Hf O O O O O O O Hf O Hf O Hf O Hf O O Hf O O Hf O O O Hf O Hf O O O O O Hf O O O Hf O O O O Hf Hf O Hf Hf Hf O O O Hf O O O O O Hf O Li O Li O O In In O In O O O In Li Li", "tags": "0111010001010011100100100000110011000100101011101110101000011010111101111122111211212222112221121111121221112222222211111211121212211212222112221111111111111111", "positions_angstrom": [[2.293, 9.936, 7.043], [7.905, 0.453, 9.649], [3.662, 6.46, 11.213], [2.989, 5.04, 10.774], [10.026, 10.475, 7.249], [9.367, 6.406, 12.35], [7.614, 9.796, 5.94], [3.198, 8.731, 6.449], [0.568, 2.601, 8.516], [5.29, 2.802, 11.908], [9.346, 1.275, 5.152], [4.315, 1.72, 11.086], [1.461, 1.271, 8.524], [9.196, 4.045, 5.283], [7.241, 4.729, 12.284], [6.25, 5.932, 9.624], [8.538, 9.384, 13.295], [6.15, 9.936, 8.095], [1.002, 10.329, 7.943], [6.63, 3.565, 11.339], [3.392, 6.002, 7.325], [3.493, 7.612, 7.602], [6.898, 7.212, 12.838], [0.441, 7.893, 5.649], [5.853, 1.203, 6.134], [0.282, 7.858, 7.29], [1.754, 5.787, 7.392], [6.083, 5.442, 6.591], [7.588, 6.526, 10.336], [5.292, 0.538, 10.481], [0.398, 6.431, 8.101], [9.341, 2.633, 6.072], [6.234, 4.336, 9.961], [3.663, 2.615, 9.894], [2.081, 8.043, 5.377], [0.166, 2.857, 6.974], [4.703, 9.292, 5.967], [3.022, 4.036, 9.522], [6.062, 10.117, 6.479], [10.09, 9.16, 5.068], [0.769, 6.503, 14.603], [6.029, 2.026, 8.594], [7.018, 7.096, 14.492], [9.2, 10.286, 5.843], [1.067, 9.431, 9.344], [1.467, 3.783, 9.122], [10.071, 2.304, 14.19], [9.614, 5.577, 7.505], [9.958, 3.466, 13.047], [1.724, 6.521, 15.923], [9.696, 2.511, 9.348], [6.267, 6.156, 8.034], [6.432, 8.449, 15.127], [4.55, 5.86, 6.124], [3.158, 1.021, 11.946], [10.116, 6.56, 5.137], [7.469, 5.895, 5.818], [5.995, 3.833, 6.595], [8.076, 2.392, 7.052], [6.336, 0.565, 9.247], [2.688, 7.687, 10.74], [9.087, 5.544, 5.928], [8.856, 1.583, 10.341], [3.85, 4.76, 8.295], [9.822, 0.844, 11.371], [3.93, 6.406, 12.782], [4.987, 6.668, 10.295], [1.191, 8.181, 10.385], [6.465, 2.39, 7.077], [7.768, 2.446, 11.172], [0.462, 6.873, 9.658], [7.808, 6.249, 11.921], [6.942, 7.393, 18.523], [8.465, 0.712, 18.678], [5.054, 0.949, 20.824], [8.546, 2.211, 22.403], [3.451, 10.241, 15.229], [3.372, 9.509, 17.118], [3.317, 4.278, 17.231], [6.792, 3.362, 22.832], [5.893, 0.515, 14.098], [4.85, 1.504, 15.382], [10.292, 4.796, 21.301], [9.994, 2.116, 18.432], [5.054, 6.199, 20.819], [10.299, 0.92, 22.778], [1.543, 0.954, 20.82], [5.048, 7.458, 22.4], [0.887, 1.354, 13.912], [9.835, 7.453, 17.928], [10.302, 8.612, 22.83], [8.55, 8.927, 21.017], [5.051, 8.926, 21.012], [6.774, 10.274, 19.245], [10.231, 4.95, 19.2], [5.047, 2.211, 22.403], [3.863, 3.349, 15.195], [5.206, 6.496, 18.721], [6.495, 2.528, 15.845], [6.653, 3.812, 17.303], [8.671, 10.222, 16.913], [1.544, 2.211, 22.402], [10.589, 9.207, 15.082], [1.543, 3.678, 21.011], [1.546, 7.462, 22.397], [3.292, 10.674, 18.99], [8.515, 4.725, 17.183], [10.407, 3.846, 17.509], [6.803, 0.92, 22.775], [5.046, 3.673, 21.008], [3.296, 6.169, 22.763], [10.299, 10.048, 21.304], [8.542, 6.204, 20.82], [3.295, 4.792, 21.298], [8.544, 3.677, 21.013], [1.538, 6.202, 20.817], [5.188, 5.206, 17.158], [3.351, 5.153, 19.058], [4.606, 2.782, 17.829], [10.417, 9.092, 17.068], [4.132, 7.98, 18.054], [3.296, 8.609, 22.829], [1.835, 2.894, 17.817], [5.284, 1.145, 18.762], [1.479, 10.508, 17.118], [6.797, 6.169, 22.776], [8.752, 1.412, 14.306], [6.796, 8.61, 22.834], [9.955, 8.172, 13.53], [6.802, 10.044, 21.306], [8.554, 0.953, 20.822], [1.358, 1.17, 18.73], [8.489, 6.218, 18.696], [6.795, 4.796, 21.303], [6.784, 4.894, 19.212], [10.294, 3.363, 22.83], [3.296, 0.92, 22.771], [8.548, 7.459, 22.404], [3.295, 3.36, 22.828], [5.114, 10.71, 17.028], [10.319, 10.172, 19.104], [1.549, 8.928, 21.006], [10.293, 6.17, 22.773], [3.3, 10.044, 21.304], [0.654, 8.809, 11.834], [1.428, 6.091, 18.948], [10.268, 3.301, 15.532], [4.936, 9.378, 14.188], [6.357, 5.676, 14.883], [1.788, 7.967, 16.676], [9.706, 5.123, 14.164], [7.634, 10.273, 15.037], [8.65, 6.913, 14.798], [4.495, 5.126, 14.272], [7.097, 2.186, 18.485], [3.213, 5.95, 15.693], [1.285, 5.346, 17.008], [1.201, 0.534, 12.048], [8.366, 0.609, 12.645], [1.556, 10.589, 15.108]]}, "run_times": ["melt and quench of 2 cells with the learned potential PET-MAD, 64 runs (160 atoms): 4,083 to 8,524 s each on 4 vCPUs (AMD EPYC).", "r²SCAN relaxation, 127 runs (160 atoms): 105 to 904 s each on 16 vCPUs (AMD EPYC, Intel Xeon).", "HSE06 single point, 4 runs (160 atoms): 442 to 1,433 s each on 16 vCPUs (AMD EPYC, Intel Xeon)."]}